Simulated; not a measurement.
{"formula": "CsRb3Tl2F6", "space_group": "C2/m", "property": "refractive index and optical absorption", "method": {"name": "r²SCAN by independent particles, moved to HSE06's gap, without excitons, local fields, phonons or spin–orbit coupling", "program": "dft", "known_error": "In our tests on 54 crystals with direct gaps over 1.2 eV, it missed the refractive index measured below the gap by 3% on average, while Abbe numbers were about a quarter too high, and absorption near the edge was often only half the measured."}, "notes": ["If p, d or f levels of Tl form a band edge, spin–orbit coupling mixes them, which can shrink the spread between polarisations.", "The onsets share the error of HSE06's gap. In our tests on ten halides of Tl or Pb, HSE06 without spin–orbit coupling missed the measured gap by 0.3 eV on average, either way.", "In our tests on five halides of Tl or Pb, HSE06's gap with the coupling was 0.4 to 1.0 eV narrower than the measured one.", "Coordinates of k are in the reciprocal axes of the conventional cell.", "The remaining notes are on the crystal's structure and ground state.", "Without spin–orbit coupling, the gap in r²SCAN of a halide of Tl or Pb is typically about 10% too narrow.", "With spin–orbit coupling a gap in r²SCAN is usually too narrow, so it needn't be nearer the real one than the gap without."], "caution": "Some of these results are doubtful; see the notes after them.", "values": {"refractive_index_at_long_wavelengths": 1.64, "electronic_permittivity": 2.7, "refractive_index_at_589_nm": 1.67, "refractive_index_at_589_nm_by_polarisation": {"at 32° from c": 1.66, "at 46° from a": 1.68, "along b": 1.68}, "birefringence_at_long_wavelengths": 0.016, "birefringence_at_589_nm": 0.02, "abbe_number": 34, "onset_of_direct_absorption_at_1_per_μm_eV": 5.35, "onset_above_band_gap_eV": 0.11, "onset_of_direct_absorption_at_10_per_μm_eV": 5.36, "direct_absorption_at_589_nm_per_μm": 0, "efficiency_of_an_ideal_solar_cell_0.5_μm_thick_by_direct_absorption_percent": 0.0}, "structure": {"cell": {"a": 17.591, "b": 4.003, "c": 8.047, "beta": 103.52}, "sites": [["Cs", "2a", 0, 0, 0], ["Rb", "2c", 0, 0, 0.5], ["Rb", "4i", 0.3327, 0, 0.167], ["Tl", "4i", 0.3298, 0, 0.6636], ["F", "4i", 0.1728, 0, 0.0899], ["F", "4i", 0.1741, 0, 0.5862], ["F", "4i", 0.4956, 0, 0.2631]], "relaxed_in": "r²SCAN", "starting_structure": "a calculated one from the Alexandria database"}, "ground_state": {"method": "r²SCAN", "program": "dft", "energy_above_hull_meV_per_atom": 26, "magnetic_order": "none"}, "notes_on_the_results": {"notes": ["Every transition is moved up by 0.77 eV, which makes the least direct gap 5.35 eV, as in HSE06. The band gap in HSE06 is 5.24 eV, and without phonons nothing is absorbed between the two.", "The transition across r²SCAN's least direct gap, at a point near k = (0.05, 0.49, −0.38), is allowed: its Kane energy 2|p|²/m is 1.12 eV, as a mean over polarisations. Another strong transition lies only 0.13 eV higher, and isn't counted.", "Some polarisation reaches 1 per μm at 5.35 eV, and at 5.59 eV all of them do, a spread of 0.24 eV. The first polarisation lies along b and the last at 38° from a, 90° apart.", "Up to 12 eV, the mean ε₂, smoothed by 0.1 eV, has 5 peaks, of which the lowest in energy and the most prominent are 2.4 at 6.0 eV, 3.4 at 7.0 eV, 1.8 at 9.3 eV and 1.6 at 10.5 eV.", "Spin–orbit coupling, which is left out, narrows the least direct gap by 0.24 eV, and may move the onsets by as much."]}, "run_times": {"this_property": ["HSE06 single point with band energies (12 atoms, 30 k-points, bands at 7 k-points): 18 s on 16 vCPUs (Intel Xeon).", "r²SCAN single point with independent-particle optics (12 atoms, 80 k-points, 104 bands, k·p interpolation between the k-points): 74 s on 4 vCPUs (Intel Xeon).", "r²SCAN single point with independent-particle optics (12 atoms, 80 k-points, 1 k-point for the optics, 30 empty bands): 29 s on 4 vCPUs (Intel Xeon).", "Together these used 12 vCPU-minutes."]}}